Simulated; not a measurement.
{"formula": "Ba2YTaO6", "space_group": "Fm-3m", "property": "the electronic and static permittivities, Born charges and optical vibrations at Γ", "method": {"name": "the dielectric response, starting from the crystal as relaxed in r²SCAN", "program": "our DFT code", "run_in": "r²SCAN", "as_run": ["Our DFT code calculated the response to a field and the vibrations at Γ by perturbation theory in r²SCAN, for the relaxed crystal."], "by_quantity": ["birefringence: r²SCAN, of the electrons alone, at long wavelengths; in size", "refractive index: r²SCAN, of the electrons alone, at long wavelengths"], "in_general": "Perturbation theory gives the electronic permittivity and, except in most magnets, the Born charges. Where it can't take the ground state's functional, another stands in. Harmonic vibrations give the ions' part. Against measurements, r²SCAN's electronic permittivity was typically 5% off (HSE06's 2%), at worst 31% high or 66% low, and the top frequency 3%. Across 120 crystals, r²SCAN's static permittivity was typically 4% off below 20, and 21% above. Our DFT code gives the electrons' response and force constants. A repeat uses VASP. Our own scripts take slopes where runs give only forces or Berry phases, impose symmetry and sum rules, find the modes, and apply Gonze and Lee's formulas."}, "notes": ["Our DFT code calculated the response to a field and the vibrations at Γ by perturbation theory in r²SCAN, for the relaxed crystal."], "caution": "Some of these results are doubtful; see the notes after them.", "structure": {"cell": {"a": 8.458}, "sites": [["Ba", "8c", 0.25, 0.25, 0.25], ["Y", "4a", 0, 0, 0], ["Ta", "4b", 0.5, 0.5, 0.5], ["O", "24e", 0.2643, 0, 0]], "relaxed_in": "r²SCAN", "starting_structure": "a calculated one from the Materials Project"}, "values": {"electronic_permittivity": 4.26, "static_permittivity": null, "refractive_index": 2.063, "birefringence": 0, "lowest_optical_vibration_at_Γ_in_cm⁻¹": -74, "highest_vibration_at_Γ_without_the_longitudinal_shift_in_cm⁻¹": 826, "highest_vibration_at_Γ_with_the_longitudinal_shift_in_cm⁻¹": 826}, "notes_on_the_results": {"notes": ["Electronic permittivity ε∞, with the ions held: 4.26. Well below the gap and above the vibrations, the mean gives a refractive index of 2.063.", "Born charges in e, as means over directions: Ba +2.72, Y +4.63, Ta +6.62, O −2.78 (principal values −4.46, −1.94 and −1.94).", "The static permittivity is too unsure to count as a result. A vibration at Γ is imaginary, at 74i cm⁻¹, so in r²SCAN the crystal would distort, unless zero-point motion or heat holds it. The ions' response holds only at a minimum. Moving the atoms along the vibration at 74i cm⁻¹ would lower the space group to I4/m, R-3 or C2/m, or further, depending on how its components are combined. As calculated, the static permittivity would be 44.1.", "Optical vibrations at Γ, without the longitudinal shift, in cm⁻¹: 74i (×3), 91* (×3), 94 (×3), 188 (×3), 205* (×3), 262* (×3), 379 (×3), 537* (×3), 579 (×2), 826. Those marked * are infrared-active. The lowest one's kinetic energy is 100% O, and the highest one's 100% O. With the field that a long polar wave brings, the polar vibrations reach 699 cm⁻¹ at most, so the highest frequency is still the 826 of one that isn't polar."], "on_the_method": {"caveats": ["The static permittivity is too unsure to count as a result. A vibration at Γ is imaginary, at 74i cm⁻¹, so in r²SCAN the crystal would distort, unless zero-point motion or heat holds it."]}}, "run_times": {"this_calculation": ["Our DFT code, r²SCAN DFPT Γ-point phonons, permittivity and Born charges with their ground state (10 atoms, 4×4×4 k-mesh, 4×4×4 k-mesh for the density and further k-points of its own for the field's response): 40 s on 4 vCPUs (Intel Xeon)."]}}